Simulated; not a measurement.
{"formula": "DyCl3", "space_group": "Cmcm", "property": "Bader charges", "method": {"name": "r²SCAN+rVV10, with Bader's analysis of the density", "program": "our DFT code", "known_error": "In our tests on ten compounds of lanthanides with 4f in the core, our DFT code's charge on the lanthanide was 0.03 to 0.08 e higher than VASP's, and no other element's differed by more."}, "notes": ["A Bader charge is not an oxidation state: in a salt it's usually smaller, and in an alloy it also counts how the atoms share the space.", "Our own script averages the atoms' charges, and gives any maximum of the density on a bond between two like atoms of a non-metal or metalloid to those atoms.", "The remaining notes are on the crystal's structure and ground state.", "Dy is calculated as trivalent, with its 4f electrons held in the core, so their moment and levels are left out. Its PAW file is pslibrary's, regenerated with an added f projector that was set by agreement with VASP.", "The gap in r²SCAN+rVV10 is usually too narrow, but the 4f levels that are left out, above all Pr's and Tb's, can really lie inside a wide gap, and make the real one narrower still."], "values": {"mean_charges_e": {"Dy": 2.12, "Cl": -0.71}, "mean_basin_volumes_Å3": {"Dy": 14.7, "Cl": 26.4}}, "structure": {"cell": {"a": 3.781, "b": 11.759, "c": 8.444}, "sites": [["Dy", "4c", 0, 0.2427, 0.25], ["Cl", "4c", 0, 0.5848, 0.25], ["Cl", "8f", 0, 0.1477, 0.5664]], "relaxed_in": "r²SCAN+rVV10", "starting_structure": "a measured one from the Crystallography Open Database"}, "ground_state": {"method": "r²SCAN+rVV10", "program": "our DFT code", "energy_above_hull_meV_per_atom": 0, "magnetic_order_without_4f_moments": "none"}, "run_times": {"this_property": ["Our DFT code, r²SCAN+rVV10 single point with Bader charges (8 atoms, 240 k-points): 14 s on 4 vCPUs (AMD EPYC)."]}}